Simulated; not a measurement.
{"material": "amorphous SiO₂/largely crystalline HfO₂ with an oxide layer of 75% Li and 25% Ca", "family": "dipole layers between amorphous silica and largely crystalline hafnia", "design": {"dopant": "Li", "codopant": "Ca", "share": 25}, "added_cations_1e14_per_cm2": {"Ca": 1.81, "Li": 5.44}, "method": "Learned potentials made this structure. NEP89 quenched the two films, and PET-MAD relaxed them, and then, with every mass set to 25 u, melted the middle of the stack at 5000 K, held it at 3200 K for 4.5 ps, cooled it to 1400 K in 9 ps and then to 100 K, and relaxed it. r²SCAN at 500 eV (PAW, Γ point, dipole correction) then relaxed it for up to 12 steps, towards 0.12 eV/Å. Atoms tagged 0 stayed where the potentials put them, and those tagged 2 moved as one body. The undoped stacks' and crystalline oxides' values were calculated beforehand in the DFT code, with the same PAW files. A threshold shift is the vacuum step of a blank, which is the same stack with a layer of HfO₂, less this stack's.", "check_against_measurements": "This method missed its check: for six elements, differences between mean shifts were 0.32 V off, where 0.25 was allowed and predicting no change gives 0.44. That supports a large change's direction, and not its size. The other quantities are unchecked. No measured shift was compared for Ca. No measured shift was compared for Li.", "limits": "There is no silicon channel, gate metal or fixed charge, and the layer was put at the interface by hand. The potentials have no explicit long-range electrostatics. PET-MAD's energies favour large dipoles more than r²SCAN's do, so it probably exaggerates differences between layers. The slab's free faces can set its gap. The melt's height is fixed by an assumed volume for each oxide, which the added thickness mostly repeats.", "note": "This is one small glass. Its step scatters from glass to glass by 0.6 to 1.2 V, depending on the layer, so only the mean of many is a prediction. A state's shares are as the DFT code divides it among the atoms, and another division would give other shares.", "zero_of_the_shifts": "The blank only adds HfO₂ to HfO₂, which should shift nothing, yet its vacuum step lies 0.26 ± 0.05 V from that of the stack with no layer, for an unknown cause. So the zero of these shifts is unsure by about that much, and those from the blank were mostly more negative than the measured ones.", "threshold_shift_of_all_cells_V": {"mean": -0.872, "standard_error": 0.086, "cells": 127, "mean_from_the_stack_with_no_layer": -0.613}, "r2SCAN": {"vacuum_step_hafnia_less_silica_eV": -1.222, "slab_gap_eV": 3.338, "highest_filled_state_shares": {"Si": 0.05, "O": 0.93, "Hf": 0.0, "Li": 0.02, "Ca": 0.0}, "lowest_empty_state_shares": {"Si": 0.0, "O": 0.39, "Hf": 0.61, "Li": 0.0, "Ca": 0.0}, "threshold_shift_V": -0.026, "largest_force_left_eV_per_angstrom": 0.082, "dopants": {"Ca": {"effective_coordination_number": 4.68, "oxygen_bond_angstrom": 2.31, "share_of_its_oxygens_on_Si": 1.0, "share_of_its_oxygens_on_Hf": 0.1}, "Li": {"effective_coordination_number": 2.97, "oxygen_bond_angstrom": 1.942, "share_of_its_oxygens_on_Si": 0.61, "share_of_its_oxygens_on_Hf": 0.44}}, "Si_O_Si_bridges": 41, "oxygens_on_one_Si": 14, "O_O_bonds": 0}, "structure_from_the_learned_potentials": {"cell_angstrom": [10.5, 10.5, 28.0], "elements": "Si O O O O O O Si O Si O O Si O Si Si O O O O O O O Si O Si Si Si O Si O O Si O Si O O O Si Si O O O O O O Si Si O O O O O O Si Si O O O O O Si Si O O O O Si O Si O Si Hf O O Hf O O Hf Hf Hf O O Hf O O Hf O O O O O O Hf Hf O O Hf O O O O O O O O Hf O O Hf O O Hf Hf O O Hf O O O O O O Hf O Hf O O O Hf O O O Hf Hf Hf Hf O O O O O Hf Hf O Li Ca Ca O Li O Li Li O Li O Li", "tags": "1110101010101110100110010101011000111110100101100001110011010011010000012111122211122211212122121112111211122212212212112221211112122121212122221111111111111", "positions_angstrom": [[7.688, 1.409, 13.613], [0.171, 8.579, 11.905], [8.893, 4.081, 15.177], [4.388, 4.452, 6.314], [9.742, 6.089, 11.383], [7.135, 4.186, 6.247], [2.185, 1.989, 11.954], [8.097, 5.47, 6.622], [7.326, 0.377, 12.333], [2.338, 1.19, 6.058], [6.535, 1.352, 10.008], [5.652, 2.505, 7.691], [5.789, 7.614, 9.883], [7.124, 6.706, 9.977], [9.951, 2.83, 14.935], [0.326, 8.301, 8.683], [8.104, 7.853, 12.279], [5.387, 7.601, 8.292], [7.51, 8.94, 7.225], [5.922, 8.916, 13.178], [2.325, 5.457, 10.803], [2.685, 3.723, 8.026], [7.8, 0.941, 7.815], [0.577, 2.225, 11.215], [9.202, 10.196, 5.67], [5.961, 10.01, 11.945], [0.176, 9.542, 6.001], [4.625, 5.941, 14.312], [9.549, 5.746, 5.921], [3.221, 0.949, 11.196], [10.091, 1.036, 11.097], [5.148, 8.707, 6.03], [6.307, 1.23, 8.463], [0.181, 9.492, 7.615], [1.63, 8.727, 11.241], [6.765, 2.704, 13.348], [9.529, 8.211, 9.698], [4.574, 6.821, 10.595], [7.343, 5.177, 9.401], [5.132, 10.328, 6.286], [9.254, 1.96, 13.709], [1.743, 5.409, 6.086], [5.978, 4.854, 8.528], [0.173, 3.604, 11.939], [0.517, 6.892, 7.893], [3.435, 1.698, 9.747], [3.339, 6.429, 11.556], [0.481, 6.482, 6.319], [0.49, 7.967, 5.533], [2.345, 2.781, 5.601], [3.814, 0.568, 5.741], [6.002, 9.081, 10.576], [1.632, 8.242, 9.646], [0.936, 3.274, 14.705], [2.765, 4.144, 6.456], [6.256, 7.944, 6.961], [7.556, 4.162, 10.594], [6.142, 6.347, 13.737], [8.501, 5.274, 8.198], [4.622, 0.506, 11.917], [6.557, 0.323, 5.623], [7.849, 10.387, 6.554], [7.038, 7.761, 13.54], [2.286, 10.163, 11.092], [1.267, 0.123, 5.429], [1.019, 2.742, 9.679], [5.297, 0.058, 7.912], [2.272, 2.344, 8.771], [1.971, 1.234, 7.642], [5.749, 4.013, 7.137], [7.004, 6.656, 6.342], [9.438, 7.638, 11.308], [9.957, 2.266, 22.136], [7.194, 0.557, 18.883], [9.888, 3.825, 18.401], [0.684, 5.587, 18.309], [9.473, 5.976, 17.253], [3.559, 4.015, 22.563], [2.117, 7.514, 21.041], [4.708, 5.763, 22.129], [3.255, 4.006, 16.971], [1.985, 9.378, 16.827], [6.918, 5.745, 16.872], [9.955, 5.766, 22.145], [5.957, 5.764, 20.544], [5.999, 0.513, 22.51], [0.543, 2.172, 18.321], [1.927, 0.519, 18.909], [8.808, 7.517, 22.571], [1.74, 7.446, 18.75], [8.811, 0.522, 22.571], [9.671, 8.419, 17.754], [8.808, 4.014, 22.566], [4.706, 9.261, 22.135], [0.76, 9.288, 18.397], [0.707, 9.259, 20.56], [1.767, 5.466, 16.705], [8.342, 4.248, 17.135], [1.902, 3.974, 18.864], [0.75, 4.017, 22.509], [7.165, 7.54, 18.862], [4.622, 0.579, 18.768], [9.861, 0.436, 18.321], [3.235, 9.262, 20.747], [4.355, 4.484, 15.065], [4.116, 5.825, 17.272], [3.355, 7.676, 16.939], [8.486, 2.267, 20.747], [0.751, 0.516, 22.509], [7.372, 7.516, 21.038], [9.801, 1.997, 16.385], [3.559, 7.514, 22.562], [9.958, 9.265, 22.146], [5.67, 5.795, 18.497], [8.486, 9.268, 20.76], [3.231, 5.764, 20.746], [8.198, 0.737, 16.888], [0.714, 2.265, 20.554], [4.51, 2.157, 16.7], [7.188, 2.46, 16.983], [0.705, 5.768, 20.558], [3.238, 2.263, 20.753], [6.0, 4.02, 22.51], [5.768, 2.324, 18.448], [3.56, 0.512, 22.566], [5.764, 9.342, 18.426], [4.484, 9.432, 16.8], [7.107, 4.096, 18.92], [4.59, 3.926, 18.59], [7.373, 0.517, 21.043], [7.902, 7.809, 14.906], [8.484, 5.767, 20.756], [5.999, 7.51, 22.505], [8.127, 7.47, 16.849], [7.37, 4.017, 21.038], [3.284, 0.579, 17.273], [4.706, 2.264, 22.142], [7.312, 9.375, 17.091], [5.96, 2.27, 20.559], [3.954, 7.184, 15.099], [0.749, 7.516, 22.519], [5.96, 9.26, 20.552], [2.121, 4.013, 21.037], [2.122, 0.513, 21.039], [2.663, 7.808, 12.062], [8.554, 9.436, 18.873], [2.098, 3.991, 13.091], [8.611, 4.423, 12.56], [4.616, 7.688, 18.621], [6.472, 2.721, 11.236], [2.009, 2.197, 16.971], [8.386, 0.773, 10.534], [5.64, 2.998, 14.914], [7.535, 0.617, 15.018], [0.494, 4.972, 10.708], [3.797, 5.637, 12.905], [2.399, 6.041, 9.053]]}, "structure_after_r2SCAN": {"cell_angstrom": [10.5, 10.5, 28.0], "elements": "Si O O O O O O Si O Si O O Si O Si Si O O O O O O O Si O Si Si Si O Si O O Si O Si O O O Si Si O O O O O O Si Si O O O O O O Si Si O O O O O Si Si O O O O Si O Si O Si Hf O O Hf O O Hf Hf Hf O O Hf O O Hf O O O O O O Hf Hf O O Hf O O O O O O O O Hf O O Hf O O Hf Hf O O Hf O O O O O O Hf O Hf O O O Hf O O O Hf Hf Hf Hf O O O O O Hf Hf O Li Ca Ca O Li O Li Li O Li O Li", "tags": "1110101010101110100110010101011000111110100101100001110011010011010000012111122211122211212122121112111211122212212212112221211112122121212122221111111111111", "positions_angstrom": [[7.811, 1.523, 13.474], [0.207, 8.687, 11.872], [9.075, 4.242, 14.952], [4.388, 4.452, 6.314], [9.791, 6.194, 11.384], [7.135, 4.186, 6.247], [2.157, 2.001, 11.908], [8.097, 5.47, 6.622], [7.4, 0.477, 12.232], [2.338, 1.19, 6.058], [6.517, 1.336, 10.013], [5.652, 2.505, 7.691], [5.81, 7.672, 9.865], [7.113, 6.722, 9.975], [10.121, 2.977, 14.723], [0.326, 8.301, 8.683], [8.135, 8.036, 12.143], [5.387, 7.601, 8.292], [7.51, 8.94, 7.225], [5.968, 9.063, 13.09], [2.34, 5.522, 10.782], [2.685, 3.723, 8.026], [7.8, 0.941, 7.815], [0.55, 2.247, 11.166], [9.202, 10.196, 5.67], [6.016, 10.143, 11.841], [0.176, 9.542, 6.001], [4.791, 6.086, 14.169], [9.549, 5.746, 5.921], [3.24, 1.004, 11.169], [10.088, 1.04, 11.043], [5.148, 8.707, 6.03], [6.307, 1.23, 8.463], [0.181, 9.492, 7.615], [1.666, 8.781, 11.212], [6.887, 2.822, 13.224], [9.531, 8.261, 9.672], [4.559, 6.936, 10.56], [7.338, 5.2, 9.388], [5.132, 10.328, 6.286], [9.377, 2.062, 13.564], [1.743, 5.409, 6.086], [5.978, 4.854, 8.528], [0.164, 3.662, 11.829], [0.517, 6.892, 7.893], [3.462, 1.755, 9.731], [3.355, 6.511, 11.52], [0.481, 6.482, 6.319], [0.49, 7.967, 5.533], [2.345, 2.781, 5.601], [3.814, 0.568, 5.741], [6.03, 9.156, 10.508], [1.641, 8.237, 9.637], [1.106, 3.407, 14.5], [2.765, 4.144, 6.456], [6.256, 7.944, 6.961], [7.585, 4.182, 10.567], [6.286, 6.48, 13.553], [8.501, 5.274, 8.198], [4.652, 0.605, 11.891], [6.557, 0.323, 5.623], [7.849, 10.387, 6.554], [7.11, 7.933, 13.412], [2.37, 10.184, 11.009], [1.267, 0.123, 5.429], [1.0, 2.74, 9.634], [5.297, 0.058, 7.912], [2.272, 2.344, 8.771], [1.971, 1.234, 7.642], [5.749, 4.013, 7.137], [7.004, 6.656, 6.342], [9.488, 7.739, 11.275], [10.153, 2.53, 21.894], [7.388, 0.848, 18.65], [10.085, 4.06, 18.125], [0.879, 5.844, 18.039], [9.66, 6.202, 16.977], [3.755, 4.279, 22.321], [2.312, 7.777, 20.799], [4.903, 6.027, 21.887], [3.44, 4.246, 16.76], [2.187, 9.632, 16.596], [7.083, 5.992, 16.648], [10.151, 6.029, 21.903], [6.153, 6.028, 20.302], [6.195, 0.777, 22.269], [0.746, 2.418, 18.094], [2.137, 0.773, 18.673], [9.003, 7.78, 22.33], [1.969, 7.692, 18.5], [9.006, 0.786, 22.329], [9.904, 8.616, 17.553], [9.004, 4.278, 22.325], [4.902, 9.525, 21.893], [0.967, 9.536, 18.162], [0.902, 9.522, 20.318], [1.916, 5.655, 16.429], [8.518, 4.502, 16.903], [2.086, 4.243, 18.636], [0.946, 4.281, 22.268], [7.368, 7.767, 18.64], [4.817, 0.829, 18.54], [10.07, 0.659, 18.122], [3.43, 9.526, 20.505], [4.616, 4.671, 14.981], [4.215, 6.081, 17.148], [3.549, 7.946, 16.727], [8.682, 2.53, 20.506], [0.946, 0.779, 22.268], [7.568, 7.779, 20.796], [10.014, 2.159, 16.171], [3.755, 7.777, 22.32], [10.154, 9.529, 21.905], [5.839, 6.038, 18.269], [8.681, 9.531, 20.518], [3.427, 6.028, 20.504], [8.399, 0.978, 16.701], [0.909, 2.528, 20.312], [4.726, 2.375, 16.463], [7.388, 2.708, 16.737], [0.901, 6.032, 20.316], [3.434, 2.526, 20.511], [6.196, 4.284, 22.268], [5.97, 2.566, 18.208], [3.755, 0.775, 22.324], [5.963, 9.602, 18.192], [4.706, 9.688, 16.559], [7.306, 4.346, 18.683], [4.79, 4.155, 18.355], [7.569, 0.78, 20.801], [8.002, 8.017, 14.745], [8.68, 6.03, 20.515], [6.195, 7.774, 22.264], [8.319, 7.699, 16.669], [7.566, 4.281, 20.796], [3.492, 0.824, 17.034], [4.902, 2.528, 21.9], [7.556, 9.609, 16.929], [6.156, 2.534, 20.317], [4.152, 7.359, 14.92], [0.945, 7.78, 22.277], [6.156, 9.524, 20.311], [2.317, 4.277, 20.795], [2.318, 0.776, 20.797], [2.656, 7.854, 12.077], [8.783, 9.679, 18.65], [2.157, 4.11, 12.84], [8.624, 4.557, 12.512], [4.834, 7.955, 18.383], [6.533, 2.767, 11.197], [2.216, 2.45, 16.76], [8.414, 0.776, 10.423], [5.799, 3.099, 14.824], [7.65, 0.755, 14.881], [0.455, 5.03, 10.61], [3.898, 5.706, 12.824], [2.395, 6.151, 9.032]]}, "run_times": ["melt and quench of 2 cells with the learned potential PET-MAD, 64 runs (157 atoms): 1,968 to 5,883 s each on 4 vCPUs (AMD EPYC, Intel Xeon).", "r²SCAN relaxation, 127 runs (157 atoms): 94 to 970 s each on 16 vCPUs (AMD EPYC, Intel Xeon).", "HSE06 single point, 4 runs (157 atoms): 369 to 795 s each on 16 vCPUs (AMD EPYC, Intel Xeon)."]}